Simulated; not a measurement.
{"formula": "SrCaYRuO6", "space_group": "Pc", "property": "surface energy and band edges", "of": {"face": "(0 1 1)", "terminations": ["O, with 2 Y at 0.78 Å beneath it as cut", "Sr, with O at 0.10 Å beneath it as cut"]}, "method": {"name": "r²SCAN on a slab", "program": "dft"}, "notes": ["The cut breaks 10.7 Sr–O (2.49 to 2.86 Å), 8.9 Y–O (2.22 Å), 5.3 Ca–O (2.43 to 2.88 Å) and 1.8 Ru–O (1.97 Å) bonds per nm², for the two new faces together.", "The slab's two sides differ, so its energy and stress are their means, and any pair of numbers is in the order of the terminations.", "The slab is bare and stoichiometric. A learned potential (PET-OMat) chose its cut.", "The remaining notes are on the crystal's structure and ground state.", "r²SCAN can choose the wrong magnetic order, or give one to a crystal that really has none."], "caution": "Some of these results are doubtful; see the notes after them.", "values": {"mean_surface_energy_J_per_m2": null, "ionisation_energy_eV": null, "electron_affinity_eV": null}, "structure": {"cell": {"a": 5.656, "b": 5.798, "c": 9.804, "beta": 124.66}, "sites": [["Sr", "2a", 0, 0.21, 0], ["Ca", "2a", 0.4732, 0.3051, 0.5002], ["Y", "2a", 0.7402, 0.2457, 0.2508], ["Ru", "2a", 0.2392, 0.251, 0.7491], ["O", "2a", 0.014, 0.4519, 0.7938], ["O", "2a", 0.1139, 0.031, 0.3035], ["O", "2a", 0.3864, 0.4794, 0.1994], ["O", "2a", 0.4707, 0.0652, 0.6989], ["O", "2a", 0.5531, 0.2866, 0.9822], ["O", "2a", 0.9033, 0.2246, 0.5179]], "relaxed_in": "r²SCAN", "starting_structure": "a calculated one from the Materials Project", "slab": {"atoms": 200, "thickness_A": 23.5, "surface_cell": {"a": 9.93, "b": 11.31, "gamma": 90.5}}}, "ground_state": {"method": "r²SCAN", "program": "dft", "energy_above_hull_meV_per_atom": 17, "magnetic_order": "antiferromagnetic"}, "notes_on_the_results": {"notes": ["As cut, the slab has an electric field inside, from a polar cut or from charge that passes between its sides, and it wasn't relaxed. Another termination of this face needn't have one. Such a field tilts a slab's levels, and makes its energy depend on its thickness. So its figures are unreliable, and none is given as a value.", "The remaining notes are on the crystal's structure and ground state.", "In rougher runs, whose k-points may differ, another magnetic order lies only 0.8 meV per Ru above the one that is given, and has a gap in r²SCAN that is about 0.3 eV narrower.", "Without a U, the gap in r²SCAN of a compound with moments on an open d shell can be several times too narrow.", "The ground state leaves out spin–orbit coupling, which is strong on Ru, and can change or remove the moments, and with them the order and any gap."], "on_the_method": {"known_error": "None applies, since it gives no value."}}, "run_times": {"this_property": ["The learned potential PET-OMat, first guess at the structure, which DFT may not use (40 atoms): 12 s on 4 vCPUs (Intel Xeon).", "The learned potential PET-OMat, screening and relaxations of candidate slabs, 8 runs: from 11 s (at most 96 atoms) to 9.5 min (at most 200 atoms, 9 faces) on 16 vCPUs, summing to 28 min.", "r²SCAN single point, 20 runs (spin-polarised): from 25 s (40 atoms, 3×3×3 k-mesh) to 17 min (200 atoms, 6 k-points, cell with vacuum) on 16 vCPUs, summing to 79 min.", "r²SCAN single point, 2 runs (200 atoms, 30 k-points, spin-polarised, cell with vacuum): 12 to 23 min each on 32 vCPUs.", "r²SCAN relaxation in a fixed cell (80 atoms, 4 k-points, spin-polarised, cell with vacuum, 7 steps): 78 s on 16 vCPUs (AMD EPYC).", "r²SCAN single point (80 atoms, 9 k-points, spin-polarised, cell with vacuum): 2.4 min on 16 vCPUs (Intel Xeon).", "r²SCAN single point, 2 runs (40 atoms, 45 k-points, spin-polarised): 98 s to 2.2 min each on 4 vCPUs (Intel Xeon 6975P-C).", "r²SCAN relaxation in a fixed cell, 5 runs (spin-polarised, cell with vacuum): from 1.9 min (80 atoms, 4 k-points, 7 steps) to 14 min (200 atoms, 6 k-points, 7 steps) on 16 vCPUs (AMD EPYC), summing to 27 min.", "r²SCAN single point with band energies, 4 runs (spin-polarised): from 13 s (40 atoms, 16 k-points, bands at 1 k-point) to 20 min (200 atoms, 9 k-points, bands at 14 k-points, cell with vacuum) on 16 vCPUs (AMD EPYC), summing to 31 min.", "HSE06 single point with band energies (40 atoms, 16 k-points, bands at 4 k-points, spin-polarised): 77 s on 32 vCPUs (AMD EPYC).", "HSE06 single point, 3 runs (4 k-points, spin-polarised, cell with vacuum): from 5.1 min (80 atoms) to 13 min (120 atoms) on 16 vCPUs (AMD EPYC), summing to 24 min.", "Together these used 70 vCPU-hours.", "These runs were for 9 cuts of its faces together."]}}